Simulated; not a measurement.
{"formula": "ZrNb2Ru5B2", "space_group": "Cmmm", "property": "optical response and colour of a metal", "method": {"name": "r²SCAN", "program": "dft", "known_error": "In our tests on 21 metals, its reflectance near 633 nm missed the measured one by 4 percentage points in the median, but by 19 to 28 in copper, TiN and AuAl₂, and in an earlier test by 38 in VN."}, "notes": ["The spectrum is that of independent particles, without local fields or spin–orbit coupling. The free electrons' damping isn't calculated, but taken as 0.1 eV. The transitions between bands are smeared by 0.1 eV, and their lifetimes, which would smooth peaks and dips, are left out.", "A reflectance is a flat surface's at normal incidence, and the colour is that of its mirror reflection in daylight. They and ε are means over polarisations. The film is free-standing and has that mean ε, and the sunlight is AM1.5G. The sphere is far smaller than the wavelength, and a value for a range is a mean over photon energy.", "The lowest plasmon is taken as the first energy at which ε₁ rises through zero with an ε₂ under 2, or under 5 if that zero is sharp. The strongest peak of energy loss can lie far higher. Over 8 eV ε₁ often grazes zero, so the plasmon can be many eV wide, and another zero could have counted. Its energy hasn't been tested against measurement."], "values": {"unscreened_plasma_energy_of_free_electrons_eV": 2.55, "least_unscreened_plasma_energy_over_polarisations_eV": 1.8, "polarisation_of_plasmon_and_onset": "along c", "lowest_plasmon_eV": 10.97, "interband_onset_eV": null, "reflectance_percent": {"450 nm": 57, "550 nm": 57, "633 nm": 58, "650 nm": 58}, "permittivity_at_633_nm": {"ε1": 23, "ε2": 34}, "interband_ε2": {"0.5 eV": 15, "0.75 eV": 8.8, "1 eV": 14, "1.25 eV": 20, "1.5 eV": 25, "2 eV": 34, "3 eV": 32, "5 eV": 16}, "colour_CIELAB": {"L*": 80, "a*": 0, "b*": -1, "C*": 1}, "sunlight_absorbed_by_an_opaque_piece_percent": 45, "daylight_through_a_10_nm_film_percent": 12, "width_of_hyperbolic_range_eV": 0.0, "absorption_of_a_small_sphere_in_water_um2_per_um3": {"400 to 700 nm": 6.2, "700 to 1350 nm": 1.7}, "mean_interband_ε2_from_800_to_2500_nm": 16}, "structure": {"cell": {"a": 13.305, "b": 13.334, "c": 3.054}, "sites": [["Zr", "4i", 0, 0.1757, 0], ["Nb", "4e", 0.25, 0.25, 0], ["Nb", "4g", 0.3244, 0, 0], ["Ru", "2c", 0.5, 0, 0.5], ["Ru", "2d", 0, 0, 0.5], ["Ru", "8q", 0.1065, 0.3264, 0.5], ["Ru", "8q", 0.1791, 0.1042, 0.5], ["B", "4g", 0.1218, 0, 0], ["B", "4i", 0, 0.3789, 0]], "relaxed_in": "r²SCAN", "starting_structure": "a guess, made by putting other elements into another crystal's structure, and relaxing or resizing it with learned potentials"}, "ground_state": {"method": "r²SCAN", "program": "dft", "energy_above_hull_meV_per_atom": 0, "magnetic_order": "none"}, "notes_on_the_results": {"notes": ["The free electrons' plasma energy is 2.55 eV (1.8 along a, 2.2 along b and 3.4 along c). The plasmon is given for light polarised along c, where the crystal conducts best. That polarisation's ε₁ first rises through zero at 0.55 eV, but with an ε₂ of 11 that is too damped to count as a plasmon. The lowest zero that is sharp, or has little loss, is the plasmon at 10.97 eV.", "Up to 8 eV, the mean ε₂ of the transitions between bands has a local peak of 34 at 2.0 eV. For light polarised along c, the ε₂ of the transitions between bands is already over 1 at 0.3 eV, the lowest energy that is looked at, so no onset is given. A clear window, in which it stays under 1 just above the plasmon, is looked for only where the plasmon lies under 5 eV.", "At 633 nm, depending on the polarisation, it reflects 56% along a, 56% along b and 61% along c, a contrast of 5 points.", "The absorption of a small sphere of it in water has no strong, clear peak between 0.5 and 5 eV, but rises to 33 μm² per μm³ by 5 eV. The sphere's plasmon needs ε₁ near −3.5 and a small ε₂.", "From 3.43 eV to 3.75 eV, ε₁ is negative for one polarisation and positive for another, and that is the widest of several such stretches. But to count as hyperbolic it has to be larger in size than ε₂ in both, and no such range is 0.05 eV wide. Within that stretch it comes nearest at 3.64 eV, where ε is 0.60 + 23i along a, −2.8 + 27i along b and −1.9 + 27i along c."]}, "run_times": {"this_property": ["r²SCAN single point with independent-particle optics (20 atoms, 224 k-points, 112-point k-mesh for the optics, 291 bands, k·p interpolation between the k-points): 66 s on 16 vCPUs (AMD EPYC)."]}}